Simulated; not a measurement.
{"formula": "Ba2MnO4", "space_group": "Pnma", "property": "altermagnetism and spin splitting", "method": {"name": "r²SCAN+U (U = 1.7 eV on Mn)", "program": "dft", "known_error": "Its classing of a given order agreed with a second analysis for all 137 antiferromagnets in our tests, so it is as sure as the calculated order and structure."}, "notes": ["In the calculated order, spins are opposed in all of the Mn–Mn pairs at 4.63 Å and in none at 5.31 Å. The real crystal's pattern can be another.", "The remaining notes are on the crystal's structure and ground state.", "In our tests on oxides, the gap in r²SCAN with a U missed measured ones by 0.5 eV on average, and was about as often too wide as too narrow.", "r²SCAN+U can choose the wrong magnetic order, or give one to a crystal that really has none."], "values": {"is_altermagnet": false, "largest_spin_moment_within_a_sphere_μB": 2.3, "best_other_order_less_best_altermagnet_meV_per_magnetic_atom": -5.2}, "structure": {"cell": {"a": 7.671, "b": 5.786, "c": 10.495}, "sites": [["Ba", "4c", -0.0003, 0.25, 0.1977], ["Ba", "4c", 0.1417, 0.25, 0.5826], ["Mn", "4c", 0.2119, 0.25, 0.9246], ["O", "4c", 0.3243, 0.25, 0.0789], ["O", "4c", 0.4831, 0.25, 0.6082], ["O", "8d", 0.2014, 0.5, 0.3582]], "relaxed_in": "r²SCAN+U (U = 1.7 eV on Mn)", "starting_structure": "a guess, made by putting other elements into another crystal's structure, and relaxing or resizing it with learned potentials"}, "ground_state": {"method": "r²SCAN+U", "program": "dft", "energy_above_hull_meV_per_atom": 89, "magnetic_order": "antiferromagnetic"}, "notes_on_the_results": {"notes": ["It isn't an altermagnet, since an inversion takes one spin's atoms to the other's, which makes the two spins' bands the same at every k-point. Of the orders that were searched, the best altermagnet lies 5.2 meV per Mn higher. That compares the best order of each sort on the structure and k-points of the search's rougher runs, and so leaves out what each gains by relaxing.", "The remaining notes are on the crystal's structure and ground state.", "Another structure of this formula, one from the Materials Project in space group I4/mmm, lies 62 meV per atom below the crystal."]}}